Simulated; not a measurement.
{"material": "Sr on c-BN(001)", "family": "contacts to nitride semiconductors", "design": {"semiconductor": "c-BN", "face": "(001)", "contact": "Sr"}, "name": "Sr on c-BN(001)", "semiconductor": "c-BN", "semiconductor_face": "(001)", "contact": "Sr", "contact_structure": "fcc", "contact_space_group": "Fm-3m", "spin": "none, so any magnetic order is left out", "terminating_element": null, "segregated_element": null, "method": "Periodic cells of alternating semiconductor and contact, each with two interfaces and its own orientation of the contact, which takes the strain. The learned potential PET-MAD chose each cell's endings and arrangement. Our DFT code then relaxed all but the semiconductor's middle in r²SCAN (PAW, 480 eV). A barrier joins r²SCAN's Fermi level to the bulk's HSE06 band edges through the electrostatic potential in that middle, with spin–orbit coupling in the valence edge. It and the interface energy are means of the cell's two interfaces. The interface energy is against the bulk semiconductor and the strained contact, whose strain energy is the learned potential's, at the chemical potentials given, which are in the middle of any range that is left free, and against the pure element for any added atoms. That with no reservoir has each cell at the potentials that favour it least, of those that the two crystals allow. A relaxation has settled once its forces are under 0.12 eV/Å and the next step promises under 0.03 eV, or once they are under 0.35 eV/Å and two steps have gained under 0.03 eV.", "check_against_measurements": {"summary": "This method failed its comparison with measurements on such contacts. Against published electron barriers of 13 contacts on GaN and AlN, it was 1.16 eV off (root mean square), though studies of n-type and p-type layers differ by more than that among themselves. Within one study, the difference between two contacts was 1.00 eV off, which is worse than the 0.42 eV of predicting none. AlGaN₂, BN, most compounds and interface energies are unchecked. That comparison came before the search was made to favour stoichiometric faces, and a rerun of most of its cases was still worse than predicting none. The calculated gaps of GaN and AlN are 3.15 and 5.61 eV, against a measured 3.43 (Liu et al., MRS Proceedings) and 6.02 (Physical Review B 82, 075208, 2010). So these values are this method's, and aren't known to be a real contact's.", "properties": {}}, "notes": ["with one cell, the barrier is that of the arrangement found, and another search could give a different one", "every interface is clean and at 0 K; the search lets the outer 3 to 4 Å of each crystal mix, which for a reactive metal can take up most or all of the contact, as that may be only 11 Å thick", "the search is short and can miss the lowest arrangement, and the barriers have no image lowering or band bending", "the k-mesh is shifted to leave out the zone's centre, so states at a band's very edge aren't sampled; a negative barrier means that the Fermi level lies in the band, and its size is rough", "VASP supplied the band edges' small steps from the k-mesh to the true extrema, and the spin–orbit shift", "in choosing the cells, any more or less N than a stoichiometric face has was priced at whichever end of the semiconductor's range of chemical potentials favours it least"], "electron_barrier_eV": 1.52, "hole_barrier_eV": 4.26, "hse06_band_gap_eV": 5.78, "interface_energy_J_per_m2": 3.11, "interface_energy_with_no_reservoir_J_per_m2": 3.44, "values_are": "means over the cells", "cells_without_a_result": 0, "barrier_standard_error_eV": 1.08, "barrier_standard_error_is": "from the difference between a cell's two interfaces", "chemical_potentials_against_the_elements_eV": {"B": -1.32, "N": -1.32, "Sr": 0.0}, "cells": [{"contact_face": "(100)", "contact_strains_percent": [-6.3, -6.3], "area_angstrom2": 32.6, "formula": "B47N48Sr10", "electron_barrier_eV": 1.52, "hole_barrier_eV": 4.26, "interface_energy_J_per_m2": 3.11, "rough_electron_barriers_at_the_semiconductors_upper_and_lower_faces_from_the_field_in_its_middle_eV": [2.6, 0.44], "k_mesh": [6, 6, 1], "largest_force_eV_per_angstrom": 0.285, "relaxation_settled": true, "thickest_mixed_layer_angstrom": 0.0, "contact_atoms": 10, "contact_atoms_over_3.6_angstrom_from_the_semiconductors": 6, "structure_from_the_learned_potential": {"lattice_angstrom": [[2.555, 5.11, 0.0], [-5.11, 2.555, 0.0], [2.642, -0.145, 32.97]], "species": ["Sr", "Sr", "N", "N", "N", "N", "B", "B", "B", "B", "B", "B", "N", "N", "N", "N", "N", "B", "B", "B", "B", "B", "N", "N", "N", "N", "N", "B", "B", "B", "B", "B", "N", "N", "N", "N", "N", "B", "B", "B", "B", "B", "N", "N", "N", "N", "N", "B", "B", "B", "B", "B", "N", "N", "N", "N", "N", "B", "B", "B", "B", "B", "N", "N", "N", "N", "N", "B", "B", "B", "B", "B", "N", "N", "N", "N", "N", "B", "B", "B", "B", "B", "N", "N", "N", "N", "N", "B", "B", "B", "B", "B", "N", "N", "N", "N", "B", "Sr", "Sr", "Sr", "Sr", "Sr", "Sr", "Sr", "Sr"], "cartesian_positions_angstrom": [[1.277, 5.139, -10.213], [-2.546, 3.853, -9.907], [-0.38, 4.89, -8.436], [-4.729, 2.773, -8.434], [-1.181, 2.464, -8.105], [1.185, 2.646, -8.103], [-0.087, 3.527, -7.868], [0.092, 1.582, -7.864], [-2.447, 7.551, -7.114], [-0.108, 5.223, -7.114], [-2.892, 5.113, -7.109], [-2.215, 2.55, -7.11], [-2.552, 3.83, -6.397], [-2.559, 1.346, -6.326], [-2.55, 6.317, -6.328], [-0.004, 3.964, -6.298], [0.008, 1.146, -6.3], [-3.851, 3.801, -5.401], [-1.253, 3.862, -5.399], [-1.235, 1.271, -5.383], [1.24, 3.84, -5.382], [-1.277, 6.389, -5.362], [1.267, 2.544, -4.536], [-1.265, 2.563, -4.534], [1.278, 5.11, -4.5], [-3.829, 2.549, -4.505], [-1.279, 5.116, -4.505], [0.002, 5.111, -3.582], [-2.546, 2.555, -3.597], [-2.561, 5.111, -3.598], [0.001, 0.0, -3.583], [0.002, 2.555, -3.6], [0.0, 6.387, -2.71], [-2.555, 3.832, -2.71], [-2.555, 6.387, -2.71], [0.0, 1.278, -2.71], [0.0, 3.832, -2.71], [1.278, 3.832, -1.807], [-1.278, 1.278, -1.807], [-1.278, 3.832, -1.807], [-1.278, 6.387, -1.807], [-3.832, 3.832, -1.807], [1.278, 5.11, -0.903], [-1.278, 2.555, -0.903], [-1.278, 5.11, -0.903], [-3.832, 2.555, -0.903], [-3.832, 5.11, -0.903], [-2.555, 5.11, 0.0], [0.0, 0.0, 0.0], [0.0, 2.555, 0.0], [0.0, 5.11, 0.0], [-2.555, 2.555, 0.0], [-2.555, 6.387, 0.903], [0.0, 1.278, 0.903], [0.0, 3.832, 0.903], [0.0, 6.387, 0.903], [-2.555, 3.832, 0.903], [-1.278, 3.832, 1.807], [-1.278, 6.387, 1.807], [-3.832, 3.832, 1.807], [1.278, 3.832, 1.807], [-1.278, 1.278, 1.807], [-1.278, 5.11, 2.71], [-3.832, 2.555, 2.71], [-3.832, 5.11, 2.71], [1.278, 5.11, 2.71], [-1.278, 2.555, 2.71], [0.001, 2.553, 3.597], [-0.0, 5.11, 3.595], [-2.554, 2.56, 3.6], [-2.553, 5.114, 3.612], [0.001, -0.011, 3.607], [-0.006, 6.392, 4.5], [0.001, 3.832, 4.502], [0.003, 1.266, 4.503], [-2.552, 3.839, 4.52], [-2.551, 6.382, 4.532], [-1.287, 1.253, 5.352], [-3.831, 3.822, 5.4], [-1.259, 3.864, 5.395], [1.269, 3.812, 5.41], [-1.27, 6.397, 5.424], [-1.277, 2.55, 6.285], [1.271, 5.101, 6.298], [1.249, 2.537, 6.331], [-1.25, 5.124, 6.342], [-3.818, 2.554, 6.357], [-0.016, 2.254, 7.037], [0.02, 5.293, 7.109], [-2.511, 2.845, 7.135], [-2.592, 7.558, 7.293], [-2.517, 5.122, 7.459], [-0.084, 1.357, 8.143], [-2.364, 3.781, 8.161], [-2.695, 6.403, 8.179], [0.086, 5.794, 8.43], [-1.264, 1.147, 8.98], [0.176, 3.596, 9.636], [-3.748, 2.435, 9.787], [-2.496, 4.987, 13.201], [-1.212, 1.159, 12.832], [-3.752, 2.435, 16.269], [0.08, 3.712, 16.268], [-2.482, 4.991, 19.488], [-1.208, 1.162, 19.524]]}, "structure_relaxed_in_r2scan": {"lattice_angstrom": [[2.555, 5.11, 0.0], [-5.11, 2.555, 0.0], [2.666, -0.149, 33.116]], "species": ["Sr", "Sr", "N", "N", "N", "N", "B", "B", "B", "B", "B", "B", "N", "N", "N", "N", "N", "B", "B", "B", "B", "B", "N", "N", "N", "N", "N", "B", "B", "B", "B", "B", "N", "N", "N", "N", "N", "B", "B", "B", "B", "B", "N", "N", "N", "N", "N", "B", "B", "B", "B", "B", "N", "N", "N", "N", "N", "B", "B", "B", "B", "B", "N", "N", "N", "N", "N", "B", "B", "B", "B", "B", "N", "N", "N", "N", "N", "B", "B", "B", "B", "B", "N", "N", "N", "N", "N", "B", "B", "B", "B", "B", "N", "N", "N", "N", "B", "Sr", "Sr", "Sr", "Sr", "Sr", "Sr", "Sr", "Sr"], "cartesian_positions_angstrom": [[1.283, 5.124, -10.342], [-2.542, 3.849, -10.054], [-0.339, 4.907, -8.434], [-4.767, 2.756, -8.431], [-1.179, 2.478, -8.104], [1.182, 2.63, -8.102], [-0.084, 3.531, -7.901], [0.089, 1.576, -7.899], [-2.456, 7.544, -7.123], [-0.098, 5.228, -7.125], [-2.896, 5.108, -7.135], [-2.213, 2.554, -7.137], [-2.553, 3.831, -6.395], [-2.555, 1.348, -6.329], [-2.553, 6.315, -6.328], [-0.005, 3.966, -6.296], [0.006, 1.143, -6.295], [-3.854, 3.798, -5.424], [-1.255, 3.866, -5.423], [-1.236, 1.266, -5.405], [1.236, 3.842, -5.405], [-1.277, 6.387, -5.384], [1.267, 2.545, -4.536], [-1.266, 2.564, -4.535], [1.277, 5.109, -4.5], [-3.827, 2.546, -4.508], [-1.283, 5.118, -4.508], [0.001, 5.11, -3.595], [-2.547, 2.554, -3.606], [-2.564, 5.111, -3.606], [-0.001, -0.0, -3.594], [0.0, 2.555, -3.609], [0.0, 6.387, -2.71], [-2.555, 3.832, -2.71], [-2.555, 6.387, -2.71], [0.0, 1.278, -2.71], [0.0, 3.832, -2.71], [1.278, 3.832, -1.807], [-1.278, 1.278, -1.807], [-1.278, 3.832, -1.807], [-1.278, 6.387, -1.807], [-3.832, 3.832, -1.807], [1.278, 5.11, -0.903], [-1.278, 2.555, -0.903], [-1.278, 5.11, -0.903], [-3.832, 2.555, -0.903], [-3.832, 5.11, -0.903], [-2.555, 5.11, 0.0], [0.0, 0.0, 0.0], [0.0, 2.555, 0.0], [0.0, 5.11, 0.0], [-2.555, 2.555, 0.0], [-2.555, 6.387, 0.903], [0.0, 1.278, 0.903], [0.0, 3.832, 0.903], [0.0, 6.387, 0.903], [-2.555, 3.832, 0.903], [-1.278, 3.832, 1.807], [-1.278, 6.387, 1.807], [-3.832, 3.832, 1.807], [1.278, 3.832, 1.807], [-1.278, 1.278, 1.807], [-1.278, 5.11, 2.71], [-3.832, 2.555, 2.71], [-3.832, 5.11, 2.71], [1.278, 5.11, 2.71], [-1.278, 2.555, 2.71], [-0.0, 2.556, 3.61], [-0.001, 5.11, 3.61], [-2.554, 2.558, 3.613], [-2.554, 5.113, 3.622], [-0.0, -0.006, 3.617], [-0.003, 6.393, 4.504], [-0.0, 3.833, 4.507], [-0.001, 1.269, 4.504], [-2.551, 3.839, 4.519], [-2.555, 6.384, 4.53], [-1.286, 1.259, 5.376], [-3.832, 3.827, 5.42], [-1.261, 3.868, 5.413], [1.266, 3.813, 5.434], [-1.274, 6.399, 5.441], [-1.279, 2.554, 6.297], [1.272, 5.103, 6.306], [1.249, 2.533, 6.33], [-1.248, 5.131, 6.343], [-3.819, 2.557, 6.358], [-0.011, 2.269, 7.056], [0.015, 5.289, 7.121], [-2.517, 2.848, 7.144], [-2.592, 7.57, 7.31], [-2.519, 5.128, 7.491], [-0.09, 1.361, 8.139], [-2.373, 3.782, 8.174], [-2.687, 6.408, 8.194], [0.083, 5.772, 8.435], [-1.263, 1.155, 8.99], [0.136, 3.601, 9.686], [-3.737, 2.406, 9.809], [-2.472, 4.986, 13.297], [-1.166, 1.147, 12.912], [-3.718, 2.408, 16.321], [0.096, 3.692, 16.288], [-2.443, 4.964, 19.501], [-1.186, 1.176, 19.522]]}}], "notes_on_the_results": {"notes": ["the search could add or remove atoms at the chemical potentials given, as if from a reservoir, and the interface energy includes what that gained; had the two crystals been their only source, with pure elements left over, the same cells would give 3.44 J/m², or less if those elements reacted in turn"]}, "run_times": ["structure search with the learned potential PET-MAD (105 atoms): 885 s on 16 vCPUs (AMD EPYC).", "r²SCAN relaxation in our DFT code (105 atoms): 148 s on 16 vCPUs (Intel Xeon).", "r²SCAN single point in our DFT code (105 atoms): 501 s on 16 vCPUs (Intel Xeon)."]}